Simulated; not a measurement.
{"formula": "Tl2CrCl5", "space_group": "P4/mmm", "property": "refractive index and optical absorption", "method": {"name": "r²SCAN+U+rVV10 by independent particles, moved to HSE06's gap, without excitons, local fields, phonons or spin–orbit coupling", "program": "dft", "known_error": "We have no test on magnets, and in our tests on 54 other crystals with direct gaps over 1.2 eV, it missed the refractive index measured below the gap by 3% on average."}, "notes": ["In a magnet one shift for all transitions is crude, and those within an ion's own shell, which colour many such crystals, are missing. If p, d or f levels of Tl form a band edge, spin–orbit coupling mixes them, which can brighten a weak or forbidden transition, though not one that parity forbids.", "The onsets share the error of HSE06's gap. In our tests on 44 magnetic insulators of 3d metals, HSE06 missed the measured gap, mostly an edge of absorption, by 0.7 eV on average, and was usually too wide.", "The remaining notes are on the crystal's structure and ground state.", "In our tests on five chlorides and bromides, the gap in r²SCAN with a U was up to 1.5 eV too narrow.", "r²SCAN+U+rVV10 can choose the wrong magnetic order, or give one to a crystal that really has none."], "structure": {"cell": {"a": 6.885, "c": 4.688}, "sites": [["Tl", "2e", 0, 0.5, 0.5], ["Cr", "1a", 0, 0, 0], ["Cl", "1b", 0, 0, 0.5], ["Cl", "4j", 0.2405, 0.2405, 0]], "relaxed_in": "r²SCAN+U+rVV10 (U = 1 eV on Cr)", "starting_structure": "a calculated one, made by putting other elements into a structure from the Materials Project or the Crystallography Open Database and relaxing it with the learned potential PET-OMat"}, "values": {"refractive_index_at_long_wavelengths": 1.98, "electronic_permittivity": 3.94, "refractive_index_at_589_nm": 2.05, "refractive_index_at_589_nm_by_polarisation": {"across c": 2.04, "along c": 2.08}, "birefringence_at_long_wavelengths": 0.029, "birefringence_at_589_nm": 0.037, "abbe_number": null, "onset_of_direct_absorption_at_1_per_μm_eV": 3.28, "onset_above_band_gap_eV": 0.68, "onset_of_direct_absorption_at_10_per_μm_eV": 3.86, "direct_absorption_at_589_nm_per_μm": 0, "efficiency_of_an_ideal_solar_cell_0.5_μm_thick_by_direct_absorption_percent": 2.9}, "ground_state": {"method": "r²SCAN+U+rVV10", "program": "dft", "energy_above_hull_meV_per_atom": 53, "magnetic_order": "antiferromagnetic"}, "notes_on_the_results": {"notes": ["Every transition is moved up by 0.90 eV, which makes the least direct gap 2.62 eV, as in HSE06. The band gap in HSE06 is 2.60 eV, and without phonons nothing is absorbed between the two.", "The transition across r²SCAN+U+rVV10's least direct gap is forbidden or nearly so: its Kane energy 2|p|²/m is under 0.01 eV. The first transition at that point whose mean Kane energy is 1 eV or more lies 1.41 eV higher.", "Direct absorption that is under 1 per μm, but can still matter in a thick piece, begins at the least direct gap of 2.62 eV.", "Up to 10 eV, the mean ε₂, smoothed by 0.1 eV, has peaks of 1.0 at 3.9 eV, 1.1 at 4.5 eV, 5.7 at 5.9 eV and 6.7 at 6.8 eV.", "The mean index rises by 0.0570 from 656 to 486 nm, for an Abbe number of 18.5, which doesn't count, since the crystal absorbs at or near those wavelengths.", "Sunlight (AM1.5G) offers 5.1 mA/cm² above the band gap of 2.60 eV, of which a film 500 nm thick on a mirror, with no reflection at its front, absorbs 1.4. With only the radiative loss of a perfect absorber with that gap, a film's efficiency would be 2.9%."]}, "run_times": {"this_property": ["HSE06 single point with band energies (16 atoms, 3×3×3 k-mesh, bands at 5 k-points, spin-polarised): 32 s on 16 vCPUs (AMD EPYC).", "r²SCAN+U+rVV10 single point with independent-particle optics (16 atoms, 96 k-points, 48-point k-mesh for the optics, 165 bands, k·p interpolation between the k-points, spin-polarised): 71 s on 16 vCPUs (Intel Xeon).", "r²SCAN+U+rVV10 single point with independent-particle optics (16 atoms, 96 k-points, 1 k-point for the optics, 40 empty bands, spin-polarised): 61 s on 16 vCPUs (Intel Xeon).", "Together these used 44 vCPU-minutes."]}}